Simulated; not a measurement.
{"formula": "Sr6ScCr(BO3)6", "space_group": "R-3", "property": "barrier to an ion's migration", "of": {"ion": "Sr", "charge": 2, "mechanism": "vacancy", "path": "the easiest"}, "method": {"name": "r²SCAN+U (U = 1 eV on Cr) in a supercell, on paths from nudged elastic bands in the learned potential PET-OMat", "program": "The DFT code, with UPET 0.3.1 and ASE 3.30 for the paths", "known_error": ""}, "notes": ["The barrier is the least energy, above the lowest form of one isolated vacancy, at which the hops that were found join into an endless path. The energy to make the vacancy, its binding to other defects, and zero-point motion are left out.", "The supercell has 64 atoms and repeats every 9.2 Å, with the crystal's lattice held. The vacancy is made by removing Sr²⁺, against a uniform background charge, so no polaron goes with it.", "The potential's own figures and the size corrections come from structures that the learned potential PET-OMat relaxed and DFT didn't. The potential was trained on PBE, and has no notion of charge.", "Each energy has its own size correction, for the strain between the defect and its periodic copies, which the potential finds in a cell of 256 atoms. By a sum over point charges, the charge's interaction with its copies makes the barrier too high by about 0.9 eV divided by the static permittivity, which wasn't calculated.", "The search follows a limited number of forms and hops, and can miss a lower path.", "Fixed settings of the search for hops, unless a run says otherwise: BFGS relaxes the defect's forms to 0.015 eV/Å or for 150 steps, whichever comes first. Each hop is first relaxed halfway along, in up to 5 of the roomiest ways past the atoms in between. Only hops that may bear on a barrier, and a few more, get a band, by one of those ways. Another way gets one only if its middle lies below that band's top, so a lower way can be missed. A band starts with 5 to 9 images between its ends, and has springs of 1 eV/Å² and the improved tangent. FIRE moves it to 0.3 eV/Å or for 25 steps, and then, with its top image climbing and looser limits for the others, to 0.04 eV/Å or for 80 steps. A band that passes a resting place is split there. A top image that hasn't settled is then moved on its own, by BFGS. A hop is given up if its ends relax to other places, if over 0.12 eV/Å is left on its top image, or if an atom jumps over 2.2 Å between images. In a larger cell BFGS relaxes each form and saddle to 0.01 eV/Å or for 110 steps, with a saddle kept from moving along its unstable mode, or along its band if none is found. It counts as lost there if its fastest atom's distance to one of its 4 nearest neighbours changes by over 0.3 Å. Any band still running 120 minutes into the search is stopped, and so is any relaxation at 180 minutes.", "Fixed settings of the denser bands in PET-OMat: up to 12 hops that still have no saddle, and may decide the easiest path or the barrier that was asked for, get such bands from two starts, and keep the lower. Those have 7 to 35 images between their ends, whatever number the run has set, and springs of 5 eV/Å². FIRE moves them whole for up to 250 steps, and only then do their top images climb, by BFGS. They are given up 220 minutes into the search, and in this potential the search's other two limits on time are 180 minutes longer than usual.", "Fixed settings of DFT's correction of a hop: it takes up to 10 quasi-Newton steps, which start from the potential's force constants and move no atom over 0.2 Å. They end once the next is predicted to change the energy by under 0.02 eV, or 0.06 after the last that is allowed, and that change is added. A saddle whose first forces reach 0.15 eV/Å (rms) is also tested by a step off it, if any step is left.", "The remaining notes are on the crystal's structure and ground state.", "In our tests on oxides, the gap in r²SCAN with a U missed measured ones by 0.5 eV on average, and was about as often too wide as too narrow.", "r²SCAN+U can choose the wrong magnetic order, or give one to a crystal that really has none."], "caution": "Some of these results are doubtful; see the notes after them.", "structure": {"cell": {"a": 12.069, "c": 9.062}, "sites": [["Sr", "18f", 0.0409, 0.4722, 0.3053], ["Sc", "3a", 0, 0, 0], ["Cr", "3b", 0, 0, 0.5], ["B", "18f", 0.0559, 0.1887, 0.2361], ["O", "18f", 0.0093, 0.2644, 0.1874], ["O", "18f", 0.0294, 0.8767, 0.1425], ["O", "18f", 0.0463, 0.1575, 0.3846]], "relaxed_in": "r²SCAN+U (U = 1 eV on Cr)", "starting_structure": "a calculated one from the Materials Cloud three-dimensional crystals database, as copied in the data set Massive Atomic Diversity"}, "values": {"barrier_eV": 1.84, "path_crosses_the_crystal": "in all three directions", "hops_calculated_in_DFT": [{"between": "two Sr sites", "length_Å": 3.99, "saddle_above_the_lowest_form_eV": 1.84}], "neighbours_of_the_moving_ion": {"at_the_limiting_saddle": "5 O at 2.29 to 2.61 Å and 2 B at 2.75 to 2.82 Å", "nearest_other_atom_there": "B at 3.43 Å", "nearest_O_there_had_they_not_moved": "1.73 to 2.81 Å", "nearest_O_when_it_is_on_its_lattice_site": "9 at 2.54 to 2.78 Å"}, "size_correction_in_the_barrier_eV": 0.1, "by_the_learned_potential_alone": {"barrier_eV": 1.67, "energies_along_the_limiting_hop_without_size_correction_eV": [0.0, 0.17, 0.55, 1.02, 1.41, 1.58, 1.14, 0.33, 0.01], "limiting_hop_bows_by_Å": 0.2}}, "ground_state": {"method": "r²SCAN+U", "program": "dft", "energy_above_hull_meV_per_atom": 0, "magnetic_order": "ferromagnetic", "kind_of_order_is_decided_in_this_method": false}, "notes_on_the_results": {"notes": ["The path also needs 1 other kind of hop, with a lower saddle, which this calculation left to the potential.", "The supercell's net moment is 6.0 μB with the vacancy at rest, and 6.0 at the saddle. Each was started from one pattern of spins, and other states of the spins or orbitals, which weren't searched, could shift the barrier.", "On the potential's vacancy and saddle, r²SCAN+U found forces of 1.04 eV/Å (rms). Relaxing them in r²SCAN+U moved atoms by up to 0.19 Å. That took 3 steps for the vacancy and 3 steps for the saddle.", "Of 8 candidate hops, the potential has a finished band for 2. The search dropped 4 of the 8 beforehand, for lying over about 5 eV halfway or for sliding to another resting place. With no correction for the cell's size, it has the limiting hop's top at 1.58 eV. The lowest hop that this calculation left to the potential is one of 3.81 Å, with its top at 1.03 eV. Those with no finished band include one of 4.00 Å, whose roughly relaxed middle lies at 2.40 eV.", "To the potential this lattice is squeezed, with a mean pressure of 3.4 GPa, which can shift its own values. PET-OMat learned the oxides and fluorides of Cr with a Hubbard U. PET-OMat takes no spins as input, and learned mostly from parallel ones.", "In the supercell the potential has 1.58 eV for the saddle that limits its own easiest path, and on the same structures, with no atom moved, a second potential, MACE-MPA-0, has 1.56 eV.", "The remaining notes are on the crystal's structure and ground state.", "The magnetic order is undecided, since the lowest states are too close to rank with confidence. The spins lie 7.6 Å or more apart and hardly couple, so they would be paramagnetic at all but the lowest temperatures."]}, "run_times": {"this_property": ["The learned potential PET-OMat, relaxations and nudged elastic bands for a vacancy's hops, then single points of the smaller cell in MACE-MPA-0 (63 atoms, at least 2 paths, minima and saddles relaxed again with 255 atoms): 1.8 min on 16 vCPUs (Intel Xeon).", "The learned potential PET-OMat, finite-difference Hessian to precondition DFT's steps, 2 runs (63 atoms): 44 to 48 s each on 4 vCPUs (AMD EPYC).", "r²SCAN+U single point, 9 runs (63 atoms, 1 k-point, spin-polarised, charged cell): 25 to 33 s each on 4 vCPUs (AMD EPYC), summing to 4.3 min.", "Together these used 53 vCPU-minutes."]}}